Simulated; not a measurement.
{"material": "amorphous Al₇₅Si₁₆Y₉ oxynitride with 39% N", "nominal_atomic_percent": {"Al": 32.3, "N": 22.21, "O": 34.73, "Si": 6.89, "Y": 3.88}, "how_its_cells_were_made": "The learned potential PET-MAD-S 1.6 cooled 6 melts of about 101 atoms (starting temperature 3400 to 4100 K) at 75 to 90 K/ps, with its pressure corrected to DFT's, to 45% of their starting temperature, and then to 300 K in a few ps. VASP, in r²SCAN+rVV10 without spin, then relaxed each glass's atoms and volume at 0 K. Springs kept the hot anions from pairing. So fast a quench leaves more disorder than a real glass has, and the composition may really crystallise or unmix.", "cell": "Number 3 of 6. One cell's values scatter about the glass's.", "atoms_in_the_cell": {"Al": 32, "N": 22, "O": 35, "Si": 7, "Y": 4}, "structure": {"method": "A learned potential's quench, last relaxed in r²SCAN+rVV10 by our DFT code.", "cubic_cell_side_angstrom": 10.444, "positions_angstrom": {"Al": [[2.22, 0.04, 1.8], [6.69, 3.85, 8.35], [9.08, 3.2, 0.43], [0.58, 9.65, 7.65], [0.93, 5.15, 9.23], [4.2, 2.44, 6.8], [2.47, 8.32, 6.09], [8.17, 8.37, 8.98], [8.15, 0.7, 3.74], [9.58, 7.22, 0.58], [2.63, 3.01, 9.67], [6.05, 4.12, 0.79], [9.6, 3.45, 3.78], [3.78, 8.22, 8.37], [2.73, 0.26, 8.78], [0.23, 5.97, 5.76], [6.47, 6.97, 1.15], [5.81, 0.09, 5.09], [9.74, 3.98, 7.55], [9.99, 1.76, 8.7], [7.42, 1.21, 9.79], [5.96, 7.48, 4.61], [1.91, 8.52, 0.19], [2.16, 3.64, 4.97], [4.61, 5.56, 6.59], [9.84, 10.24, 0.9], [0.22, 1.39, 5.61], [6.08, 1.39, 2.04], [8.42, 5.39, 2.61], [7.49, 2.13, 6.72], [5.46, 8.93, 2.64], [6.47, 6.62, 8.87]], "N": [[4.37, 1.05, 5.64], [2.99, 7.39, 9.77], [8.9, 9.41, 3.98], [10.23, 3.53, 9.35], [7.82, 7.02, 10.27], [7.23, 3.29, 10.07], [2.72, 4.75, 9.55], [7.98, 4.03, 6.9], [4.48, 7.54, 3.56], [5.04, 3.05, 1.94], [3.23, 1.05, 2.93], [2.34, 9.22, 7.71], [9.55, 4.03, 2.01], [3.29, 5.91, 1.72], [0.49, 4.44, 4.71], [2.49, 9.55, 4.76], [6.88, 7.69, 2.91], [3.68, 4.09, 5.94], [6.0, 0.06, 3.28], [9.44, 6.98, 2.44], [6.08, 5.78, 5.34], [2.32, 8.63, 1.99]], "O": [[7.2, 9.83, 9.31], [8.24, 1.5, 8.18], [8.44, 9.31, 1.37], [6.75, 5.27, 1.96], [0.37, 6.06, 0.16], [10.28, 2.43, 6.96], [9.19, 1.27, 0.01], [4.42, 10.08, 8.97], [2.49, 2.5, 0.86], [5.66, 5.24, 8.06], [7.77, 1.78, 2.36], [5.47, 8.03, 8.97], [5.96, 0.71, 0.33], [2.38, 10.29, 0.05], [7.35, 1.01, 5.43], [10.36, 10.22, 6.12], [9.56, 1.8, 4.31], [5.3, 5.75, 0.06], [3.18, 2.01, 8.35], [8.1, 4.45, 4.18], [1.88, 6.71, 3.72], [3.78, 7.16, 6.77], [0.5, 0.19, 2.16], [1.88, 1.84, 5.16], [5.5, 8.63, 0.88], [0.8, 7.62, 5.86], [0.35, 5.4, 7.5], [0.1, 8.72, 0.14], [9.56, 8.88, 8.13], [5.88, 2.53, 7.47], [7.56, 7.34, 7.68], [8.88, 6.36, 5.6], [2.77, 3.71, 3.24], [6.33, 8.89, 5.59], [0.84, 0.64, 8.67]], "Si": [[5.65, 9.55, 9.91], [7.68, 5.21, 5.61], [3.05, 7.32, 2.72], [3.51, 5.97, 0.02], [8.4, 8.39, 2.75], [3.07, 0.65, 4.63], [3.41, 2.55, 2.21]], "Y": [[4.72, 4.95, 3.47], [0.7, 8.77, 3.75], [8.57, 8.63, 6.11], [1.09, 5.25, 2.28]]}}, "density": {"method": "The volume that VASP's r²SCAN+rVV10 gave after the learned potential's quench.", "known_error": "It was 4% from the measured density (root mean square) in 45 oxide glasses and dense films.", "g_per_cm3": 3.33}, "thermal_conductivity": {"method": "Calculated by the harmonic theory of Allen and Feldman, in r²SCAN+rVV10 without spin, by our plane-wave PAW DFT code. That relaxed the cell's atoms again at its volume, to 0.003 eV/Å, and found its force constants by perturbation theory, at 500 eV and Γ. They were interpolated to 4×4×4 wavevectors, with the long-ranged forces of the Born charges. A mode's diffusivity sums its couplings to the others by the heat flux, and we gave that sum's delta function a Gaussian's standard deviation of 1.5 meV, which is four spacings of the lower half of the modes. The modes have Bose–Einstein statistics, and the structure is frozen at every temperature. Anharmonicity, the long free paths of sound waves, any electrons' heat and a film's interfaces are left out.", "known_error": "It usually reads low, and it failed its check on films. For about 55 bulk oxide glasses at room temperature, it gave a median 0.8 of the measured value, and 0.65 to 1.1 for eight in ten. About a quarter of those were measured as diffusivities, which we multiplied by our own heat capacities. For 19 oxide and nitride films the median was 0.8 too, but that range was 0.5 to 1.6, and it predicted the changes between one laboratory's films no better than assuming none. In–Zn and In–Ga–Zn oxides read 0.45 to 0.75, and no oxide of Hf or Zr could be checked. Other temperatures are nearly unchecked, and the cold values can be much lower still, as Si₃N₄'s was at 100 K.", "at_300_k_w_per_m_k": 1.29, "along_x_y_and_z_at_300_k_w_per_m_k": [1.24, 1.37, 1.25], "by_temperature_w_per_m_k": {"100 K": 0.483, "150 K": 0.777, "200 K": 1.0, "250 K": 1.17, "300 K": 1.29, "400 K": 1.45, "500 K": 1.54, "600 K": 1.59}}, "dielectric_response": {"method": "Perturbation theory in r²SCAN+rVV10 by our DFT code, on a shifted 2×2×2 mesh, with the ions' part from the harmonic modes at Γ. One soft mode can dominate that part in a cell.", "known_error": "These weren't themselves checked against measurements. In 356 oxide cells both constants were a median 2% above those of a method in VASP, whose static constant erred by about 25% against measured oxides. That one was 1.6 to 1.8 times too high for five of nine films with much La or Zr, and only 0.4 to 0.6 of the four highest measured constants, those of Nb₂O₅, SrTa₂O₆, LaLuO₃ and a bismuth borate.", "electronic_dielectric_constant": 3.52, "static_dielectric_constant": 10.2, "mean_born_charges_e": {"Al": 2.72, "N": -2.36, "O": -2.03, "Si": 3.12, "Y": 3.49}}, "run_times": ["r²SCAN+rVV10 relaxation, perturbation theory with a field and Allen–Feldman sums in our DFT code (100 atoms): 347 s on 16 vCPUs (AMD EPYC)."]}